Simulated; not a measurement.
{"formula": "NbNiIn", "space_group": "F-43m", "property": "orbital make-up of the electronic states", "method": {"name": "r²SCAN, with Löwdin's projections of the states", "program": "our DFT code", "known_error": "In our tests on 61 crystals, our DFT code and VASP agreed within 0.05 eV on a centre and 1 point on a share nine times in ten, but another choice of orbitals often changes a share by 10 to 60% of itself, and typically moves a centre by 0.1 eV, or by 0.3 for an early metal's d and 0.7 for a metal's p."}, "notes": ["Our DFT code projects the states on free atoms' orbitals, made orthogonal by Löwdin's method, and our own script averages over energy, so counts and shares are approximate.", "A shell's centre is the mean energy of the middle 80% of its filled states, over all its element's atoms, and its marks are the means around their 10% and 90% points. Its count includes its share of the bonds, so a formally empty shell has one too.", "Energies are from the valence-band top, and states are counted down to −12 eV, or −17 for Nb 4d, In 5s and In 5p. A shell may have gaps between its marks, so its centre is a mean and needn't be a level. Weight in a distant band can pull a mark far out, and the centre too.", "The shares of the highest filled and the lowest empty state are means over any states that are degenerate with them. Those within 0.3 eV can differ, since a flatter band nearby can outweigh that state.", "The rest of the states lies in shells that aren't named, such as most elements' outer s, or in no orbital, as between the atoms. Most metals' empty p shells aren't projected on, so their neighbours' counts and shares take in part of that weight.", "These states are calculated without spin–orbit coupling, which would split In 5p.", "The remaining notes are on the crystal's structure and ground state.", "In an intermetallic compound, boride, carbide or silicide of a transition metal, the gap in r²SCAN can be too wide as well as too narrow."], "structure": {"cell": {"a": 5.959}, "sites": [["Nb", "4a", 0, 0, 0], ["Ni", "4c", 0.25, 0.25, 0.25], ["In", "4b", 0.5, 0.5, 0.5]], "relaxed_in": "r²SCAN", "starting_structure": "a calculated one from the Alexandria database"}, "values": {"filled_shells": {"Nb 4d": {"electrons_per_atom": 4.2, "centre_eV": -2.09, "lower_mark_eV": -4.8, "upper_mark_eV": -0.7}, "Ni 3d": {"electrons_per_atom": 8.7, "centre_eV": -2.47, "lower_mark_eV": -3.4, "upper_mark_eV": -1.5}, "In 5s": {"electrons_per_atom": 1.1, "centre_eV": -6.21, "lower_mark_eV": -7.7, "upper_mark_eV": -2.9}, "In 5p": {"electrons_per_atom": 2.4, "centre_eV": -2.44, "lower_mark_eV": -5.0, "upper_mark_eV": -0.6}}, "shares_within_0.3_eV_of_the_valence_band_top_percent": {"In 5p": 66, "Nb 4d": 20, "Ni 3d": 8, "the rest": 5}, "shares_within_0.3_eV_of_the_conduction_band_bottom_percent": {"Nb 4d": 47, "Ni 3d": 33, "In 5p": 19, "the rest": 2}, "shares_of_the_highest_filled_state_percent": {"In 5p": 81, "Nb 4d": 12, "the rest": 6}, "shares_of_the_lowest_empty_state_percent": {"Nb 4d": 41, "Ni 3d": 40, "In 5p": 18, "the rest": 1}}, "ground_state": {"method": "r²SCAN", "program": "our DFT code", "energy_above_hull_meV_per_atom": 52, "magnetic_order": "none"}, "run_times": {"this_property": ["Our DFT code, r²SCAN single point with density of states (3 atoms, 9×9×9 k-mesh, 16×16×16 k-mesh for the density of states): 13 s on 4 vCPUs (AMD EPYC)."]}}